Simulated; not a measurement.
{"formula": "Sr2MnCrO6", "space_group": "Fm-3m", "property": "band gap", "method": {"name": "HSE06, without phonons or spin–orbit coupling", "program": "dft", "known_error": "In our tests on 44 magnetic insulators of 3d metals, HSE06 missed the measured gap, mostly an edge of absorption, by 0.7 eV on average, and was usually too wide."}, "notes": ["The least direct gap is taken within one spin.", "HSE06 can hold up moments and open a false gap in a compound that is really a metal, as many with one d electron or a mixed valence are.", "The remaining notes are on the crystal's structure and ground state.", "r²SCAN+U can choose the wrong magnetic order, or give one to a crystal that really has none."], "caution": "The crystal's structure or ground state is in some doubt; see the notes after the results.", "structure": {"cell": {"a": 7.617}, "sites": [["Sr", "8c", 0.25, 0.25, 0.25], ["Mn", "4a", 0, 0, 0], ["Cr", "4b", 0.5, 0.5, 0.5], ["O", "24e", 0.2487, 0, 0]], "relaxed_in": "r²SCAN+U (U = 1.7 eV on Mn and 1 eV on Cr)", "starting_structure": "a calculated one from the Alexandria database"}, "values": {"band_gap_eV": 1.03, "gap_type": "indirect, but nearly direct", "valence_top_at": "X", "conduction_bottom_at": "Γ", "least_direct_gap_eV": 1.05, "least_direct_gap_at": "Γ", "sizes_of_the_largest_moments_within_atomic_spheres_μB": {"Mn": 2.53, "Cr": 1.68}}, "ground_state": {"method": "r²SCAN+U", "program": "dft", "energy_above_hull_meV_per_atom": 37, "band_gap_eV": 0.0, "magnetic_order": "ferrimagnetic"}, "notes_on_the_results": {"notes": ["Both edges belong to the minority spin.", "The structure was relaxed as a metal's, since r²SCAN+U leaves it no gap.", "The remaining notes are on the crystal's structure and ground state.", "The crystal's relaxation began in space group C2/m with 10 atoms in the primitive cell, and ended within 0.03 Å of the higher symmetry of space group Fm-3m.", "The crystal comes out as a metal with its U, which suits insulators: a U favours moments, and an order of charges or orbitals that would open a gap can be missed."]}, "run_times": {"this_property": ["HSE06 single point with band energies, 2 runs (10 atoms, 5×5×5 k-mesh, spin-polarised): 48 s (bands at 5 k-points) and 57 s (bands at 6 k-points) on 16 vCPUs (AMD EPYC)."]}}